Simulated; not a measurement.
{"material": "amorphous SiO₂/largely crystalline HfO₂ with an oxide layer of 75% La and 25% Ga", "family": "dipole layers between amorphous silica and largely crystalline hafnia", "design": {"dopant": "La", "codopant": "Ga", "share": 25}, "added_cations_1e14_per_cm2": {"Ga": 1.81, "La": 5.44}, "method": "Learned potentials made this structure. NEP89 quenched the two films, and PET-MAD relaxed them, and then, with every mass set to 25 u, melted the middle of the stack at 5000 K, held it at 3200 K for 4.5 ps, cooled it to 1400 K in 9 ps and then to 100 K, and relaxed it. r²SCAN at 500 eV (PAW, Γ point, dipole correction) then relaxed it for up to 12 steps, towards 0.12 eV/Å. Atoms tagged 0 stayed where the potentials put them, and those tagged 2 moved as one body. The undoped stacks' and crystalline oxides' values were calculated beforehand in the DFT code, with the same PAW files. A threshold shift is the vacuum step of a blank, which is the same stack with a layer of HfO₂, less this stack's.", "check_against_measurements": "This method missed its check: for six elements, differences between mean shifts were 0.32 V off, where 0.25 was allowed and predicting no change gives 0.44. That supports a large change's direction, and not its size. The other quantities are unchecked. No measured shift was compared for Ga.", "limits": "There is no silicon channel, gate metal or fixed charge, and the layer was put at the interface by hand. The potentials have no explicit long-range electrostatics. PET-MAD's energies favour large dipoles more than r²SCAN's do, so it probably exaggerates differences between layers. The slab's free faces can set its gap. The melt's height is fixed by an assumed volume for each oxide, which the added thickness mostly repeats.", "note": "This is one small glass. Its step scatters from glass to glass by 0.6 to 1.2 V, depending on the layer, so only the mean of many is a prediction. A state's shares are as the DFT code divides it among the atoms, and another division would give other shares.", "zero_of_the_shifts": "The blank only adds HfO₂ to HfO₂, which should shift nothing, yet its vacuum step lies 0.26 ± 0.05 V from that of the stack with no layer, for an unknown cause. So the zero of these shifts is unsure by about that much, and those from the blank were mostly more negative than the measured ones.", "threshold_shift_of_all_cells_V": {"mean": -0.557, "standard_error": 0.062, "cells": 128, "mean_from_the_stack_with_no_layer": -0.292}, "r2SCAN": {"vacuum_step_hafnia_less_silica_eV": -0.083, "slab_gap_eV": 4.139, "highest_filled_state_shares": {"O": 0.95, "Si": 0.0, "Hf": 0.04, "La": 0.0, "Ga": 0.0}, "lowest_empty_state_shares": {"O": 0.65, "Si": 0.18, "Hf": 0.03, "La": 0.11, "Ga": 0.02}, "threshold_shift_V": -1.02, "largest_force_left_eV_per_angstrom": 0.101, "dopants": {"Ga": {"effective_coordination_number": 4.25, "oxygen_bond_angstrom": 1.912, "share_of_its_oxygens_on_Si": 0.22, "share_of_its_oxygens_on_Hf": 0.78}, "La": {"effective_coordination_number": 4.93, "oxygen_bond_angstrom": 2.412, "share_of_its_oxygens_on_Si": 0.55, "share_of_its_oxygens_on_Hf": 0.5}}, "Si_O_Si_bridges": 40, "oxygens_on_one_Si": 16, "O_O_bonds": 0}, "structure_from_the_learned_potentials": {"cell_angstrom": [10.5, 10.5, 29.0], "elements": "O Si O Si O O Si Si O Si O Si O O O O Si O O O O Si Si O O O Si O O O O O Si O O O O Si O O O O Si O O Si Si Si O O O Si O O Si O O O O O O Si Si O O O O O Si Si Si Si O O O O O Hf O Hf O Hf O O O O Hf O O O Hf O O O Hf Hf O O O O O Hf O O O Hf O O O O O Hf Hf Hf Hf Hf Hf O O Hf O O O O Hf Hf O Hf O O Hf O Hf O O O O Hf Hf Hf O O O O La O La O O O O O O O La La Ga Ga La O O O La O", "tags": "11000111100000111010100001100110101010001001010000001100100111111111110012121112111122121221121111122122122212211212212221221212222211112212121111111111111111111111", "positions_angstrom": [[5.836, 9.997, 16.215], [5.199, 1.595, 13.388], [5.775, 4.204, 5.484], [0.482, 7.724, 6.127], [7.397, 4.171, 7.494], [2.856, 3.506, 9.831], [5.806, 0.964, 10.155], [5.809, 8.623, 15.279], [6.638, 3.893, 12.256], [7.151, 4.893, 6.047], [1.87, 5.605, 8.362], [2.647, 4.184, 8.373], [4.549, 8.046, 6.385], [10.038, 4.964, 7.359], [6.581, 2.264, 9.503], [6.679, 1.359, 14.099], [5.841, 7.088, 9.802], [0.224, 9.252, 5.583], [7.366, 7.802, 9.84], [6.677, 8.81, 7.498], [5.577, 1.241, 11.745], [1.114, 0.074, 6.035], [10.056, 5.0, 5.727], [2.691, 8.866, 8.288], [0.391, 0.531, 7.404], [1.354, 4.662, 11.532], [2.756, 3.87, 11.408], [0.072, 7.45, 7.703], [1.223, 1.496, 5.254], [10.182, 5.888, 9.882], [8.634, 0.866, 12.052], [8.544, 4.627, 5.223], [3.575, 9.35, 9.608], [0.797, 4.043, 5.247], [2.702, 2.743, 12.553], [3.434, 2.932, 5.538], [6.904, 10.236, 9.86], [5.918, 7.465, 7.016], [4.088, 4.281, 7.637], [10.306, 6.548, 5.245], [4.442, 7.776, 15.556], [8.363, 1.619, 7.589], [0.286, 5.98, 8.383], [10.297, 9.457, 11.256], [2.669, 10.062, 6.089], [9.146, 6.26, 13.958], [9.507, 0.617, 8.211], [7.537, 9.067, 8.844], [5.611, 6.534, 8.308], [2.092, 7.518, 6.075], [8.942, 9.605, 8.316], [4.738, 3.371, 6.441], [0.695, 1.246, 12.092], [9.872, 1.119, 9.714], [7.131, 2.637, 7.978], [1.788, 3.089, 7.501], [9.678, 5.446, 12.547], [5.706, 2.26, 7.211], [6.842, 6.506, 6.079], [8.245, 5.112, 14.695], [4.408, 0.281, 9.541], [10.009, 0.601, 11.253], [5.574, 5.099, 12.176], [6.02, 5.973, 10.868], [4.014, 4.783, 11.797], [1.053, 7.21, 11.678], [4.705, 8.234, 10.065], [2.389, 9.41, 10.679], [1.258, 8.813, 11.675], [0.279, 5.826, 11.399], [1.808, 2.898, 5.863], [3.081, 8.616, 6.723], [9.164, 7.376, 18.604], [1.99, 8.994, 23.773], [0.616, 2.727, 17.597], [5.49, 8.992, 23.769], [6.866, 5.24, 18.01], [0.186, 6.482, 19.56], [2.052, 5.291, 20.059], [3.741, 2.594, 23.335], [3.858, 5.311, 18.058], [2.113, 9.324, 18.41], [1.326, 8.258, 16.903], [3.654, 0.193, 18.103], [3.743, 4.064, 21.944], [7.242, 4.062, 21.953], [3.76, 1.556, 19.598], [1.999, 6.551, 23.718], [1.95, 0.13, 20.095], [0.24, 4.066, 21.957], [7.239, 2.59, 23.34], [7.002, 7.656, 15.854], [6.538, 3.023, 16.796], [8.989, 6.55, 23.725], [3.673, 6.593, 19.611], [2.106, 4.014, 18.35], [8.949, 2.638, 19.075], [6.619, 8.211, 19.009], [1.945, 2.64, 19.813], [1.994, 3.742, 23.765], [7.244, 1.337, 21.754], [7.31, 6.488, 19.563], [3.748, 6.592, 21.759], [0.232, 1.34, 21.759], [8.87, 0.081, 16.068], [5.493, 5.181, 22.241], [0.238, 9.312, 21.959], [7.243, 6.59, 21.762], [3.955, 8.235, 18.512], [3.739, 9.312, 21.952], [8.988, 3.741, 23.773], [7.192, 1.22, 16.106], [0.138, 1.285, 16.186], [3.741, 7.843, 23.346], [1.992, 0.769, 13.576], [0.24, 7.845, 23.353], [8.99, 5.182, 22.249], [5.425, 0.167, 20.088], [5.491, 1.298, 23.705], [7.24, 7.842, 23.349], [3.739, 1.337, 21.753], [9.034, 0.306, 20.163], [7.242, 9.309, 21.955], [5.492, 6.548, 23.719], [0.196, 1.438, 19.535], [0.238, 2.594, 23.343], [3.772, 2.86, 17.981], [5.491, 10.426, 22.236], [0.242, 6.593, 21.767], [8.988, 8.993, 23.777], [1.988, 10.429, 22.242], [5.488, 3.74, 23.766], [5.492, 9.626, 18.299], [1.665, 2.335, 14.936], [5.668, 2.736, 19.672], [9.009, 5.38, 20.155], [1.988, 1.302, 23.71], [8.988, 10.429, 22.243], [7.398, 1.562, 19.712], [1.993, 5.182, 22.243], [3.057, 5.166, 15.033], [8.986, 1.299, 23.716], [8.564, 7.639, 13.392], [5.459, 5.725, 20.163], [8.395, 3.054, 13.223], [10.345, 6.682, 14.977], [8.982, 4.226, 17.232], [7.019, 0.575, 18.057], [1.824, 9.171, 13.121], [1.739, 7.805, 19.676], [3.972, 0.606, 13.726], [0.976, 10.419, 15.078], [0.445, 0.158, 17.944], [4.794, 3.032, 14.097], [2.19, 7.4, 14.965], [7.515, 9.231, 12.309], [3.0, 3.516, 14.335], [5.439, 3.862, 18.205], [9.36, 8.391, 16.529], [9.005, 2.487, 15.565], [5.964, 9.076, 13.754], [5.598, 6.052, 13.445], [5.601, 5.577, 15.559], [0.534, 5.34, 17.948]]}, "structure_after_r2SCAN": {"cell_angstrom": [10.5, 10.5, 29.0], "elements": "O Si O Si O O Si Si O Si O Si O O O O Si O O O O Si Si O O O Si O O O O O Si O O O O Si O O O O Si O O Si Si Si O O O Si O O Si O O O O O O Si Si O O O O O Si Si Si Si O O O O O Hf O Hf O Hf O O O O Hf O O O Hf O O O Hf Hf O O O O O Hf O O O Hf O O O O O Hf Hf Hf Hf Hf Hf O O Hf O O O O Hf Hf O Hf O O Hf O Hf O O O O Hf Hf Hf O O O O La O La O O O O O O O La La Ga Ga La O O O La O", "tags": "11000111100000111010100001100110101010001001010000001100100111111111110012121112111122121221121111122122122212211212212221221212222211112212121111111111111111111111", "positions_angstrom": [[5.876, 10.048, 16.164], [5.225, 1.583, 13.365], [5.775, 4.204, 5.484], [0.482, 7.724, 6.127], [7.397, 4.171, 7.494], [2.853, 3.497, 9.818], [5.812, 0.956, 10.142], [5.869, 8.662, 15.254], [6.639, 3.861, 12.185], [7.151, 4.893, 6.047], [1.87, 5.605, 8.362], [2.647, 4.184, 8.373], [4.549, 8.046, 6.385], [10.038, 4.964, 7.359], [6.581, 2.261, 9.491], [6.717, 1.357, 14.045], [5.851, 7.089, 9.799], [0.224, 9.252, 5.583], [7.376, 7.8, 9.829], [6.677, 8.81, 7.498], [5.574, 1.218, 11.723], [1.114, 0.074, 6.035], [10.056, 5.0, 5.727], [2.691, 8.866, 8.288], [0.391, 0.531, 7.404], [1.378, 4.668, 11.532], [2.776, 3.867, 11.396], [0.072, 7.45, 7.703], [1.223, 1.496, 5.254], [10.176, 5.856, 9.873], [8.699, 0.92, 12.032], [8.544, 4.627, 5.223], [3.586, 9.353, 9.604], [0.797, 4.043, 5.247], [2.745, 2.728, 12.521], [3.434, 2.932, 5.538], [6.916, 10.239, 9.852], [5.918, 7.465, 7.016], [4.088, 4.281, 7.637], [10.306, 6.548, 5.245], [4.516, 7.793, 15.532], [8.363, 1.619, 7.589], [0.286, 5.98, 8.383], [10.311, 9.469, 11.229], [2.669, 10.062, 6.089], [9.203, 6.295, 13.939], [9.507, 0.617, 8.211], [7.537, 9.067, 8.844], [5.611, 6.534, 8.308], [2.092, 7.518, 6.075], [8.942, 9.605, 8.316], [4.738, 3.371, 6.441], [0.78, 1.235, 12.027], [9.897, 1.139, 9.694], [7.131, 2.637, 7.978], [1.788, 3.089, 7.501], [9.697, 5.479, 12.524], [5.706, 2.26, 7.211], [6.842, 6.506, 6.079], [8.245, 5.174, 14.645], [4.426, 0.275, 9.505], [10.059, 0.617, 11.227], [5.595, 5.085, 12.139], [6.046, 5.949, 10.83], [4.032, 4.793, 11.75], [1.081, 7.219, 11.601], [4.71, 8.231, 10.053], [2.409, 9.432, 10.678], [1.271, 8.821, 11.659], [0.306, 5.829, 11.38], [1.808, 2.898, 5.863], [3.081, 8.616, 6.723], [9.223, 7.429, 18.496], [2.036, 9.088, 23.707], [0.667, 2.791, 17.533], [5.536, 9.086, 23.703], [6.927, 5.317, 17.954], [0.24, 6.568, 19.493], [2.101, 5.374, 19.986], [3.787, 2.689, 23.269], [3.915, 5.384, 17.986], [2.174, 9.399, 18.356], [1.413, 8.314, 16.842], [3.705, 0.27, 18.036], [3.789, 4.158, 21.878], [7.288, 4.157, 21.887], [3.796, 1.624, 19.536], [2.045, 6.645, 23.651], [1.999, 0.216, 20.022], [0.286, 4.161, 21.89], [7.285, 2.684, 23.273], [7.081, 7.724, 15.821], [6.515, 3.14, 16.681], [9.035, 6.644, 23.658], [3.722, 6.659, 19.548], [2.148, 4.077, 18.292], [8.986, 2.724, 18.993], [6.696, 8.317, 18.968], [1.98, 2.724, 19.756], [2.04, 3.837, 23.699], [7.29, 1.432, 21.687], [7.366, 6.58, 19.498], [3.794, 6.686, 21.693], [0.278, 1.435, 21.692], [8.873, 0.152, 16.03], [5.539, 5.275, 22.175], [0.284, 9.407, 21.893], [7.289, 6.685, 21.696], [4.011, 8.316, 18.491], [3.785, 9.406, 21.886], [9.034, 3.836, 23.707], [7.21, 1.302, 16.067], [0.149, 1.348, 16.136], [3.787, 7.937, 23.28], [2.02, 0.761, 13.556], [0.286, 7.94, 23.286], [9.036, 5.276, 22.183], [5.473, 0.253, 20.028], [5.537, 1.392, 23.639], [7.286, 7.937, 23.283], [3.785, 1.431, 21.687], [9.081, 0.399, 20.091], [7.288, 9.404, 21.888], [5.538, 6.642, 23.652], [0.239, 1.511, 19.466], [0.284, 2.688, 23.277], [3.812, 2.925, 17.935], [5.537, 10.52, 22.17], [0.288, 6.687, 21.701], [9.034, 9.088, 23.711], [2.034, 10.524, 22.176], [5.534, 3.834, 23.7], [5.544, 9.702, 18.254], [1.683, 2.352, 14.884], [5.719, 2.83, 19.624], [9.061, 5.477, 20.084], [2.034, 1.396, 23.644], [9.034, 10.524, 22.176], [7.443, 1.658, 19.656], [2.039, 5.277, 22.177], [3.113, 5.15, 15.01], [9.032, 1.393, 23.65], [8.688, 7.718, 13.412], [5.514, 5.815, 20.09], [8.414, 3.113, 13.204], [10.413, 6.626, 14.972], [9.05, 4.344, 17.179], [7.018, 0.697, 17.996], [1.831, 9.154, 13.111], [1.777, 7.892, 19.617], [3.996, 0.602, 13.731], [0.923, 10.45, 15.022], [0.484, 0.212, 17.877], [4.833, 3.031, 14.047], [2.28, 7.362, 14.965], [7.577, 9.291, 12.335], [3.049, 3.501, 14.316], [5.48, 3.937, 18.155], [9.465, 8.48, 16.434], [9.007, 2.56, 15.53], [5.99, 9.094, 13.715], [5.64, 6.043, 13.397], [5.692, 5.593, 15.534], [0.593, 5.412, 17.885]]}, "run_times": ["melt and quench of 2 cells with the learned potential PET-MAD, 64 runs (164 atoms): 2,234 to 7,259 s each on 4 vCPUs (AMD EPYC, Intel Xeon).", "r²SCAN relaxation, 128 runs (164 atoms): 120 to 1,363 s each on 16 vCPUs (AMD EPYC, Intel Xeon).", "HSE06 single point, 4 runs (164 atoms): 431 to 812 s each on 16 vCPUs (AMD EPYC, Intel Xeon)."]}